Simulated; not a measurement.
{"material": "amorphous Al₀.₈Ta₀.₂O₁.₇ on Si", "family": "amorphous insulators on silicon, germanium and other cubic channels", "design": {"channel": "Si", "host": "Al", "guest": "Ta", "share": 0.2, "nitrogen": 0}, "what": "one cell of amorphous Al₀.₈Ta₀.₂O₁.₇", "formula": "Al35Ta9O75", "method": "Quenched from the melt with the learned potential PET-MAD, which also gave the vibrations, and relaxed with its cell in r²SCAN (our DFT code). The gap with vibrations is from one snapshot, so its difference from the gap at rest is noisy. A gap is at Γ. It passes over one filled level for every 20 anions, and up to as many empty ones that are spread over fewer than ten atoms. The number of empty levels that are passed over is 3 in r²SCAN, 2 in HSE06, and in dielectric-dependent PBE0 2 at rest and 2 in the snapshot. So those four gaps may not all end on the same level. With 2 empty levels passed over in each, and the same filled ones, the gaps would be 4.55, 5.71, 7.51 and 7.13 eV. Our DFT code is version 0.2.0, and VASP is version 6.6.1, in our patched build r10. PET-MAD gives forces in two ways, as the gradient of its energy and by a quicker direct prediction, which needn't agree with it. This cell was quenched with the gradient, and the glasses in the method's own check against measurements with the direct forces. The optical permittivity is from r²SCAN in VASP.", "check_against_measurements": {"summary": "This method failed its check, against internal photoemission from one group on 12 channels and photoemission from seven groups on silicon. Between channels, a change in the insulator's conduction edge over the channel's valence edge was 0.68 eV off (root mean square), where 0.5 was allowed and predicting no change gives 0.70. A change of insulator was 0.69 eV off for electrons, against 0.64, and 0.87 for holes, against 0.92. Without silica, both were about twice as far off as predicting no change. Against internal photoemission, the conduction edges of insulators other than silica lay 0.5 eV too low on silicon, on average, and 0.5 eV too high on germanium. Barriers for holes were 0.7 eV too high on average, and Al₂O₃'s and HfO₂'s on silicon 0.9 to 2.3 eV too high. Nine of the alloy channels weren't compared, SiGe among them. The channel's gap, which the barrier for electrons subtracts, is unchecked, as are the density, the permittivity and the bonds.", "properties": {}}, "caveats": ["By our own rule, a cell is partly crystallised if its cations' strongest Bragg peak is over half a perfect crystal's. Glassy ones have 0.15 to 0.4 of it, and some lie between.", "The hybrid's gaps of these glasses can miss those of real films by about 2 eV either way. Silica's is 9.9 eV against a measured 8.9 (Afanas'ev and Stesmans, 2000)."], "quench_ps": 13.8, "partly_crystallised": false, "density_g_cm3": 4.046, "optical_permittivity_zz": 2.835, "gap_ev": {"r2scan": 4.622, "hse06": 5.71, "dielectric_dependent_pbe0": 7.51, "dielectric_dependent_pbe0_with_vibrations": 7.134}, "cations": {"Al": {"anions_around": 4.371, "median_bond_angstrom": 1.793}, "Ta": {"anions_around": 5.222, "median_bond_angstrom": 1.92}}, "largest_force_left_ev_angstrom": 0.058, "structure_from_learned_potential": {"lattice_angstrom": [[11.58, 0.0, 0.0], [0.0, 11.58, 0.0], [0.0, 0.0, 11.58]], "sites_fractional": [["Al", 0.7811, 0.3505, 0.8848], ["O", 0.9726, 0.2189, 0.58], ["Al", 0.0672, 0.486, 0.5537], ["O", 0.3863, 0.6187, 0.7105], ["O", 0.6427, 0.6637, 0.6859], ["O", 0.4567, 0.2123, 0.9004], ["O", 0.0536, 0.4165, 0.1122], ["Al", 0.5072, 0.704, 0.738], ["O", 0.2769, 0.3351, 0.0491], ["Al", 0.8263, 0.1275, 0.8106], ["O", 0.7132, 0.1987, 0.8933], ["O", 0.6735, 0.4473, 0.8234], ["O", 0.5443, 0.0651, 0.054], ["O", 0.0381, 0.7146, 0.2939], ["Ta", 0.9295, 0.0373, 0.0631], ["O", 0.8901, 0.0156, 0.8895], ["O", 0.8791, 0.7348, 0.8338], ["O", 0.079, 0.3307, 0.8795], ["O", 0.1811, 0.0113, 0.591], ["O", 0.6249, 0.9749, 0.5683], ["O", 0.3518, 0.9531, 0.9536], ["O", 0.8929, 0.4669, 0.9028], ["O", 0.8062, 0.3491, 0.0423], ["O", 0.2309, 0.9888, 0.2896], ["O", 0.5407, 0.0305, 0.8243], ["Al", 0.1994, 0.1114, 0.7112], ["Ta", 0.6656, 0.3718, 0.4253], ["O", 0.7069, 0.748, 0.1638], ["Al", 0.9498, 0.9781, 0.3723], ["Al", 0.3862, 0.0774, 0.8522], ["Ta", 0.1253, 0.2299, 0.4898], ["O", 0.3223, 0.4149, 0.3041], ["Al", 0.1058, 0.175, 0.922], ["O", 0.021, 0.4179, 0.6817], ["O", 0.2826, 0.6549, 0.9309], ["O", 0.9728, 0.1983, 0.0177], ["Al", 0.7009, 0.523, 0.6877], ["Al", 0.1414, 0.4596, 0.7718], ["O", 0.1876, 0.5355, 0.6303], ["O", 0.4498, 0.4417, 0.9346], ["O", 0.9109, 0.8665, 0.0286], ["Al", 0.3422, 0.8995, 0.3154], ["Al", 0.5847, 0.137, 0.9247], ["O", 0.0282, 0.8714, 0.46], ["Al", 0.7283, 0.781, 0.3137], ["O", 0.5118, 0.5904, 0.2704], ["O", 0.7914, 0.0856, 0.6718], ["O", 0.0689, 0.6618, 0.0541], ["Al", 0.7613, 0.8633, 0.0709], ["O", 0.3391, 0.0366, 0.7148], ["Al", 0.7827, 0.9433, 0.5972], ["O", 0.9971, 0.0231, 0.2174], ["O", 0.2286, 0.5614, 0.202], ["O", 0.0944, 0.3814, 0.4457], ["Al", 0.2827, 0.647, 0.6048], ["Al", 0.5847, 0.9392, 0.7117], ["Al", 0.3687, 0.5581, 0.8589], ["Al", 0.9576, 0.871, 0.8518], ["Al", 0.1987, 0.9203, 0.9875], ["Al", 0.3792, 0.2837, 0.3606], ["O", 0.6011, 0.8263, 0.3685], ["O", 0.1758, 0.2497, 0.6472], ["Al", 0.3483, 0.3226, 0.9116], ["Al", 0.0138, 0.2696, 0.7242], ["Al", 0.1406, 0.6869, 0.9212], ["O", 0.4656, 0.8439, 0.691], ["O", 0.0762, 0.5901, 0.8256], ["O", 0.3057, 0.7457, 0.2945], ["O", 0.8298, 0.7944, 0.561], ["O", 0.722, 0.8758, 0.7335], ["O", 0.2804, 0.4295, 0.8204], ["O", 0.9879, 0.8914, 0.7026], ["O", 0.2142, 0.8384, 0.111], ["O", 0.7557, 0.25, 0.4663], ["O", 0.1112, 0.836, 0.8932], ["O", 0.3522, 0.6039, 0.4738], ["O", 0.6214, 0.2622, 0.1675], ["O", 0.1576, 0.2361, 0.2326], ["O", 0.8387, 0.5812, 0.6934], ["Al", 0.5876, 0.6483, 0.149], ["O", 0.7791, 0.0155, 0.1166], ["Ta", 0.4801, 0.8895, 0.0526], ["Ta", 0.5408, 0.1302, 0.2083], ["Ta", 0.196, 0.3801, 0.1738], ["O", 0.2559, 0.1715, 0.8671], ["O", 0.1138, 0.042, 0.0097], ["Ta", 0.3604, 0.5881, 0.3182], ["Ta", 0.9271, 0.7283, 0.4286], ["O", 0.8475, 0.0238, 0.4764], ["O", 0.6349, 0.5196, 0.0735], ["O", 0.4017, 0.9279, 0.4607], ["O", 0.8734, 0.2709, 0.7888], ["O", 0.7953, 0.6572, 0.3719], ["O", 0.6291, 0.8723, 0.9932], ["O", 0.4505, 0.9436, 0.2056], ["O", 0.0598, 0.127, 0.7822], ["O", 0.7232, 0.4315, 0.2873], ["Al", 0.9245, 0.5861, 0.8186], ["Al", 0.7034, 0.3904, 0.1431], ["O", 0.515, 0.3223, 0.4126], ["O", 0.8564, 0.8627, 0.3214], ["Ta", 0.1483, 0.7085, 0.1814], ["O", 0.6674, 0.457, 0.5594], ["Al", 0.5801, 0.512, 0.9292], ["O", 0.2321, 0.7957, 0.6055], ["Al", 0.9674, 0.3636, 0.9983], ["Al", 0.5572, 0.949, 0.4368], ["Al", 0.842, 0.1571, 0.5459], ["Al", 0.0932, 0.8877, 0.5978], ["O", 0.4011, 0.1946, 0.2397], ["O", 0.4748, 0.7357, 0.0931], ["O", 0.9999, 0.6085, 0.5039], ["O", 0.5896, 0.0704, 0.3473], ["Al", 0.3307, 0.9223, 0.6051], ["O", 0.5195, 0.6396, 0.8768], ["O", 0.0513, 0.1098, 0.3986], ["Al", 0.131, 0.0899, 0.2657], ["Al", 0.7859, 0.7366, 0.7015], ["O", 0.2795, 0.214, 0.4448]]}, "structure_after_r2scan": {"lattice_angstrom": [[11.728, 0.117, 0.169], [0.117, 11.204, 0.084], [0.169, 0.084, 11.787]], "sites_fractional": [["Al", 0.7796, 0.3515, 0.8912], ["O", 0.969, 0.2302, 0.5845], ["Al", 0.077, 0.485, 0.5629], ["O", 0.3874, 0.6247, 0.7094], ["O", 0.6463, 0.6641, 0.684], ["O", 0.442, 0.2111, 0.8856], ["O", 0.057, 0.4122, 0.1064], ["Al", 0.5109, 0.7043, 0.7298], ["O", 0.2842, 0.3331, 0.0505], ["Al", 0.8271, 0.1223, 0.8131], ["O", 0.7062, 0.1946, 0.8925], ["O", 0.6731, 0.452, 0.8286], ["O", 0.5307, 0.0675, 0.0444], ["O", 0.0439, 0.7176, 0.2961], ["Ta", 0.923, 0.0287, 0.0678], ["O", 0.8875, 0.0008, 0.8914], ["O", 0.8897, 0.731, 0.8186], ["O", 0.0822, 0.329, 0.8796], ["O", 0.1562, 0.0446, 0.5815], ["O", 0.6273, 0.9846, 0.5617], ["O", 0.3525, 0.9443, 0.9439], ["O", 0.8922, 0.4673, 0.9027], ["O", 0.8033, 0.3503, 0.0448], ["O", 0.2257, 0.9856, 0.2957], ["O", 0.5336, 0.0294, 0.8139], ["Al", 0.1885, 0.1106, 0.7152], ["Ta", 0.6578, 0.3758, 0.427], ["O", 0.7023, 0.747, 0.1784], ["Al", 0.9444, 0.9846, 0.3711], ["Al", 0.378, 0.069, 0.8376], ["Ta", 0.1279, 0.2168, 0.4995], ["O", 0.3206, 0.4089, 0.3037], ["Al", 0.0951, 0.1668, 0.9197], ["O", 0.0166, 0.4335, 0.6954], ["O", 0.2811, 0.665, 0.9321], ["O", 0.9623, 0.1962, 0.0099], ["Al", 0.7013, 0.5173, 0.687], ["Al", 0.1499, 0.4499, 0.7774], ["O", 0.1954, 0.5293, 0.6387], ["O", 0.4557, 0.4546, 0.9403], ["O", 0.9023, 0.8601, 0.0546], ["Al", 0.3438, 0.9014, 0.3148], ["Al", 0.5734, 0.1371, 0.914], ["O", 0.0314, 0.8789, 0.4533], ["Al", 0.7358, 0.7701, 0.3239], ["O", 0.5105, 0.584, 0.2785], ["O", 0.7925, 0.0882, 0.674], ["O", 0.0744, 0.6644, 0.0628], ["Al", 0.7524, 0.8651, 0.0839], ["O", 0.3305, 0.03, 0.6993], ["Al", 0.7822, 0.9475, 0.5927], ["O", 0.9904, 0.0276, 0.2201], ["O", 0.2325, 0.5617, 0.2016], ["O", 0.1018, 0.3789, 0.4582], ["Al", 0.2846, 0.6452, 0.6051], ["Al", 0.5885, 0.9445, 0.7024], ["Al", 0.371, 0.5702, 0.8595], ["Al", 0.9664, 0.869, 0.8315], ["Al", 0.1989, 0.9211, 0.9805], ["Al", 0.3804, 0.2769, 0.3643], ["O", 0.61, 0.81, 0.3875], ["O", 0.1665, 0.2605, 0.6595], ["Al", 0.3609, 0.3383, 0.9209], ["Al", 0.0081, 0.2741, 0.7264], ["Al", 0.1376, 0.6837, 0.9266], ["O", 0.4739, 0.8466, 0.6763], ["O", 0.0826, 0.5846, 0.8334], ["O", 0.3062, 0.7458, 0.2939], ["O", 0.8356, 0.7963, 0.5619], ["O", 0.7212, 0.8771, 0.7274], ["O", 0.2885, 0.4344, 0.8275], ["O", 0.0037, 0.8919, 0.691], ["O", 0.2218, 0.8448, 0.1067], ["O", 0.754, 0.2551, 0.4674], ["O", 0.1071, 0.8374, 0.8935], ["O", 0.3482, 0.5998, 0.4741], ["O", 0.614, 0.2659, 0.1595], ["O", 0.1633, 0.2334, 0.2303], ["O", 0.8373, 0.5738, 0.6879], ["Al", 0.5857, 0.648, 0.1607], ["O", 0.7683, 0.0239, 0.1189], ["Ta", 0.4743, 0.8849, 0.0496], ["Ta", 0.5447, 0.1242, 0.1998], ["Ta", 0.1964, 0.381, 0.1705], ["O", 0.2391, 0.1365, 0.8603], ["O", 0.1039, 0.0373, 0.0154], ["Ta", 0.3585, 0.5818, 0.321], ["Ta", 0.9368, 0.729, 0.432], ["O", 0.8478, 0.0324, 0.4783], ["O", 0.6345, 0.5266, 0.0733], ["O", 0.4095, 0.9308, 0.4533], ["O", 0.8687, 0.2723, 0.7917], ["O", 0.8131, 0.6468, 0.3791], ["O", 0.6274, 0.8681, 0.0017], ["O", 0.4501, 0.9393, 0.202], ["O", 0.0453, 0.1245, 0.7837], ["O", 0.7133, 0.4335, 0.2859], ["Al", 0.9367, 0.5704, 0.7992], ["Al", 0.6998, 0.3929, 0.1439], ["O", 0.5124, 0.3179, 0.4161], ["O", 0.8545, 0.8638, 0.3294], ["Ta", 0.1536, 0.7152, 0.1826], ["O", 0.6565, 0.4588, 0.5618], ["Al", 0.5831, 0.5279, 0.9318], ["O", 0.2402, 0.8057, 0.595], ["Al", 0.9655, 0.3646, 0.9982], ["Al", 0.5656, 0.9465, 0.4332], ["Al", 0.8431, 0.1669, 0.5503], ["Al", 0.1008, 0.9, 0.5819], ["O", 0.4073, 0.1849, 0.2475], ["O", 0.4726, 0.7271, 0.0966], ["O", 0.02, 0.618, 0.5139], ["O", 0.6009, 0.059, 0.3322], ["Al", 0.3537, 0.9136, 0.5989], ["O", 0.5164, 0.6548, 0.8718], ["O", 0.0455, 0.1183, 0.3954], ["Al", 0.1245, 0.0884, 0.2656], ["Al", 0.7896, 0.7334, 0.6991], ["O", 0.2813, 0.2097, 0.4521]]}, "run_times": ["r²SCAN and HSE06 on the channel's crystal in our DFT code (8 atoms): 26 s on 16 vCPUs (Intel Xeon).", "melt and quench of the insulator on the channel with PET-MAD, 10 runs (239 atoms): 694 to 1,886 s each on 16 vCPUs (AMD EPYC, Intel Xeon).", "r²SCAN relaxation of the stack in our DFT code, 10 runs (239 atoms): 108 to 415 s each on 16 vCPUs (AMD EPYC, Intel Xeon).", "melt, quench and vibrations of the glass with PET-MAD, on its energy's gradient, 6 runs (119 atoms): 4,141 to 4,448 s each on 4 vCPUs (AMD EPYC).", "r²SCAN relaxation of the glass in our DFT code, 6 runs (119 atoms): 109 to 292 s each on 16 vCPUs (AMD EPYC).", "levels of the glass in our DFT code, once with HSE06 and twice with dielectric-dependent PBE0, 6 runs (119 atoms): 168 to 453 s each on 16 vCPUs (AMD EPYC, Intel Xeon)."]}